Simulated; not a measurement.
{"formula": "Ba2ScGaS5", "space_group": "Cmc2_1", "property": "piezoelectric response", "method": {"name": "r²SCAN+rVV10, from the Berry phases and stresses of strained cells, the Born charges and the vibrations at Γ, at 0 K, with the response to a field in r²SCAN", "program": "dft", "known_error": "In our tests of r²SCAN on three crystals like wurtzite, d₃₃ was 2 to 20% from the measured one, and a soft crystal's coefficients, or those whose electrons' and atoms' parts largely cancel, can be much further off."}, "notes": ["The coefficients are the independent ones of one domain, in Voigt's notation, with x along a and y in the plane of a and b. e is for a held strain, and d for a free crystal. Both change sign in the inverted crystal.", "The remaining notes are on the crystal's structure and ground state.", "The gap in r²SCAN+rVV10 is typically 20 to 30% too narrow, by our tests."], "structure": {"cell": {"a": 3.939, "b": 17.882, "c": 12.702}, "sites": [["Ba", "4a", 0, 0.1199, 0], ["Ba", "4a", 0, 0.1321, 0.3676], ["Sc", "4a", 0, 0.2083, 0.662], ["Ga", "4a", 0, 0.4392, 0.2514], ["S", "4a", 0, 0.0513, 0.6503], ["S", "4a", 0, 0.2945, 0.0319], ["S", "4a", 0, 0.3141, 0.304], ["S", "4a", 0, 0.3449, 0.6809], ["S", "4a", 0, 0.5002, 0.4036]], "relaxed_in": "r²SCAN+rVV10", "starting_structure": "a calculated one from the Alexandria database"}, "values": {"largest_longitudinal_e_C_per_m2": 0.12, "largest_longitudinal_d_pC_per_N": 6.1, "largest_shear_d_pC_per_N": 10.7, "size_of_hydrostatic_d_pC_per_N": 1.7, "largest_longitudinal_g_mV_m_per_N": 55.6, "largest_thickness_coupling_k2_percent": 0.2, "largest_shear_thickness_coupling_k2_percent": null, "largest_clamped_film_e31f_C_per_m2": 0.36, "largest_harvesting_figure_GPa": 1.2, "e_C_per_m2": {"e15": 0.05, "e24": -0.04, "e31": -0.02, "e32": 0.29, "e33": -0.12}, "d_pC_per_N": {"d15": 1.3, "d24": -1.9, "d31": -0.4, "d32": 8.2, "d33": -6.1}, "elastic_constants_GPa": {"C11": 108, "C12": 29.2, "C13": 35.2, "C22": 66.0, "C23": 39.6, "C33": 71.0, "C44": 19.7, "C55": 41.1, "C66": 33.0}}, "ground_state": {"method": "r²SCAN+rVV10", "program": "dft", "energy_above_hull_meV_per_atom": 17, "magnetic_order": "none"}, "notes_on_the_results": {"notes": ["The longitudinal e is largest in size along c, at −0.12 C/m². Of that, −0.08 comes from the electrons with the atoms held, and −0.04 from the atoms' shifts.", "A plate's most nearly longitudinal thickness vibration has a coupling k² of up to 0.2%, with the plate's normal along c. Along it, the static permittivity with the cell held is 12.1, and the stiffness against stretching is 71 GPa. A shear thickness vibration's k² is too unsure to count as a result, since a small error in the forces would change it by more than a quarter.", "In a film that its substrate holds in the plane, the transverse coefficient e₃₁,f, which is the charge on its faces for a stretch in the plane, is up to 0.36 C/m² in size, with the film's normal along c. With that normal, e₃₁,f is +0.36 C/m² for a stretch along (x, y, z) = (0.00, 1.00, 0.00), against +0.04 for one across that. Of the +0.36, −0.06 comes from the electrons with the atoms held, and +0.42 from the atoms' shifts. The harvesting figure e₃₁,f²/ε is up to 1.2 GPa, with the normal along c, where the film's relative permittivity is 12.1.", "In size, the largest longitudinal d is 6.1 pC/N, along c. The largest voltage coefficient g of a plate with electrodes on its faces, which is d over the free crystal's permittivity, both along its normal, is 55.6 mV m/N, along c. The largest shear coefficient of any cut is 10.7 pC/N in size, with the field along (x, y, z) = (0.00, 0.60, 0.80), and the shear in a plane that contains the field. The hydrostatic coefficient, which is the polarisation that an equal pressure on all sides gives, is 1.7 pC/N in size. For a field along the polar axis, in whichever sense gives the larger result, the least of the three principal strain coefficients is −6.1 pC/N.", "Those oversensitive figures came out as follows: the shear k² 1.5%."]}, "run_times": {"this_property": ["r²SCAN+rVV10 finite-difference Γ-point phonons with their ground state (18 atoms, 40 k-points): 3.0 min on 16 vCPUs (AMD EPYC).", "r²SCAN DFPT permittivity and Born charges with their ground state (18 atoms, 40 k-points, further k-points of its own for the field's response): 28 s on 16 vCPUs (AMD EPYC).", "r²SCAN+rVV10 single point with Berry-phase polarisation, 7 runs (18 atoms, 98 k-points): 15 to 19 s each on 16 vCPUs (AMD EPYC), summing to 2.0 min.", "Together these used 88 vCPU-minutes."]}}